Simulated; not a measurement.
{"step": "[CH3][N]1[SiH]2[N]([CH3])[C]12[CH3]* → cyclo[C(CH3)(NCH3)N(CH3)SiH]*", "face": "Ni(111)", "about": "Part of a network of reactions for the thermal atomic layer deposition of Ni on itself. The slab was cut from the crystal at rev-vdW-DF2's lattice (a = 3.497 Å), and is 6.1 Å thick, with its lowest 50% of atoms held. It's a magnet in rev-vdW-DF2, with up to 0.7 μB on an atom, and the learned potentials that proposed its structures take no spin. In rev-vdW-DF2's tests of this slab with Cl, CO and an adatom, a finer k-mesh than the energies' moved an energy of adsorption by up to 0.01 eV (0.8%), a wider cell (where the site was the same) by 0.007 eV (0.4%), and more held layers by 0.01 eV (0.6%), where the percentages are of those energies' mean size. r²SCAN+rVV10 makes the clean slab a stronger magnet than rev-vdW-DF2 does (0.81 μB an atom against 0.65), and can stand apart on it: counted from CH₄ and H₂, it puts a C atom 0.48 eV higher, against at most 0.13 on the pure metals without spin.", "method": "Plane-wave PAW DFT in our DFT code. rev-vdW-DF2 made the structures and vibrations, from starts that learned potentials proposed, and r²SCAN+rVV10, optB88-vdW and RPBE are single points on those structures. optB88-vdW is close kin to rev-vdW-DF2, so their agreement shows little, and RPBE has no dispersion, so it binds large fragments too weakly. A star marks what is adsorbed. Each fragment is alone in its cell on a clean face, where a film that grows is crowded and rough. Energies are electronic, with no zero-point energy unless they say so. The slab is Ni64, with its lowest 32 atoms held, in a cell of 0.85 nm² by 25 Å, with a dipole correction. Its k-mesh is 2×2 shifted for structures and 3×3 shifted for energies, which are extrapolated from a Gaussian smearing of 0.2 eV. Each energy had a search for lower electronic states. rev-vdW-DF2's also tested for a magnet, and the other methods have spin only where it found one. Wavenumbers are with the slab held still, so by the reduced mass the stretch of a bond to one of its atoms is too low, by up to about half where that atom is much the lighter. Reactants and products are each at their lowest found, and apart, from runs that aren't among those timed here. For a metal complex that any cycle doses, a whole silane, H2, O2, O3 and N2O, that is only among the forms in which it lands from the gas. Free molecules and solids were relaxed in rev-vdW-DF2 too, in cells and meshes of their own, and each method has one cutoff for them and the slab. Atoms count as bonded within 1.22 times the sum of their covalent radii plus 0.1 Å, and hollows of different stacking aren't told apart.", "search": "The learned potential PET-MAD began 18 scans and 40 guesses with the bonds half made, and refined the lowest, which it also tried at 24 other places. Another learned potential climbed from 32 copies of the lowest tops. DFT tried 2 of the lowest paths, and a lower one may exist. Moves between sites and conformers are taken to be faster than the step. One calculator jumped between all these structures, which is the likely cause of any warning on its trajectory's energy.", "known_errors": ["Against 15 barriers of small molecules on Ru, Rh, Ir and NiAl, derived from measurements (three are those of functionals that match molecular beams, one of them RPBE), the mean absolute error was 0.41 eV (46% of the mean size) in rev-vdW-DF2, 0.50 (55%) in r²SCAN+rVV10, 0.35 (39%) in optB88-vdW and 0.16 (18%) in RPBE. On average rev-vdW-DF2 put the 7 from the gas 0.56 eV (77%) too low, the 5 splittings on the surface 0.29 eV (31%) too low and the 3 recombinations 0.28 eV (22%) too high. In rev-vdW-DF2, 29 differences between them of over 0.2 eV (0.87 on average) were 58% off, and 86% had the right sign. So rev-vdW-DF2 missed our pass mark (0.2 eV and 25%, with differences under 50% off and 85% right in sign). RPBE met it. Trends between faces are barely tested. No measured case had a halogen, a precursor or a large ligand, or was on Mo or a silicide.", "A random 162 steps were searched again on PET-MAD alone, about three times as hard and from another seed. In rev-vdW-DF2 its top was over 0.1 eV lower (about 14% of a typical barrier) in 24, and that much higher in 11. Only 10 of the lower ones were converged saddles that lead to the products, and those were at most 0.5 eV lower.", "As a test of the program alone, VASP made r²SCAN+rVV10 single points on the same structures for 1099 steps of smaller fragments without spin. Its barriers differed from our DFT code's by a mean 0.004 eV (0.6% of their mean size), and by at most 0.03."], "outcome": "On the lowest proposed path DFT couldn't converge this step's saddle, so the barrier is only an estimate, which may be too high or too low. The top is no stationary point: DFT relaxed it with its reacting coordinates held where PET-MAD's path was highest, and with springs on any other bond within the adsorbate that was about to part. ", "reaction_energy_eV": {"rev-vdW-DF2": 1.02, "r²SCAN+rVV10": 0.85, "optB88-vdW": 1.09, "RPBE": 1.78, "range": "0.93 eV, 78% of their mean size (0.24 eV without RPBE)", "signs": "agree"}, "in_rev-vdW-DF2": {"apart": {"[CH3][N]1[SiH]2[N]([CH3])[C]12[CH3]*": "Si to 3 Ni; H to 1 Ni", "cyclo[C(CH3)(NCH3)N(CH3)SiH]*": "N to 2 Ni; C to 1 Ni; Si to 3 Ni; H to 1 Ni"}, "at_the_top": {"bonds_to_the_slab_Å": {"N5–Ni(s)": [2.04], "Si6–Ni(s)": [2.21, 2.21, 2.47], "N8–Ni(s)": [2.02, 2.23], "C13–Ni(s)": [1.98]}, "own_bonds_Å": {"C1–N5": 1.46, "N5–Si6": 1.77, "Si6–H7": 1.5, "Si6–N8": 2.1, "N8–C9": 1.48, "N5–C13": 1.44, "Si6–C13": 2.35, "N8–C13": 1.44, "C13–C14": 1.52}, "bader_charge_e": 0.12, "bader_charges_e": {"C1": 0.33, "N5": -1.37, "Si6": 1.91, "N8": -1.16, "C9": 0.3, "C13": 0.54, "C14": 0.02}, "work_function_eV": {"clean": 5.33, "with_it": 3.73}, "d_band_centre_of_the_bonded_atoms_when_clean_eV": -1.46, "moment_of_the_cell_μB": {"clean": 41.45, "with_it": 39.51}, "largest_move_of_a_slab_atom_Å": 0.15, "wavenumbers_cm-1": "128i 76 110 151 158 186 208 213 227 259 277 302 307 318 358 434 472 567 624 642 708 755 863 989 1004 1078 1081 1092 1106 1143 1199 1222 1343 1385 1396 1411 1412 1423 1429 1434 1443 2067 2886 2908 2912 2979 2980 2991 2998 3016 3026", "structure_Å": "C1 0.00 0.00 3.01; H2 0.38 -0.09 4.04; H3 -0.66 -0.85 2.78; H4 -0.58 0.92 2.90; N5 1.10 0.06 2.05; Si6 2.29 1.34 1.76; H7 2.71 1.83 3.12; N8 3.39 -0.46 1.75; C9 4.38 -0.54 2.85; H10 5.23 0.11 2.58; H11 4.76 -1.57 2.97; H12 3.94 -0.19 3.80; C13 2.07 -1.00 1.94; C14 1.95 -2.13 2.94; H15 2.10 -1.77 3.97; H16 2.69 -2.91 2.72; H17 0.96 -2.60 2.87; Ni(s) 0.67 0.48 0.11; Ni(s) 3.32 0.52 -0.02; Ni(s) 1.93 2.69 0.06; Ni(s) 4.37 -1.61 0.10; Ni(s) 1.88 -1.65 0.08"}}, "notes": ["In rev-vdW-DF2, r²SCAN+rVV10, optB88-vdW, RPBE the top lies below the reactants or the products, so the barrier is only the rise to the higher of those."], "doubts": ["Some of these results are doubtful; see the notes after them."], "notes_on_the_results": {"doubts": ["On PET-MAD the molecule broke as it landed in 69 of 112 tries, so it probably also has a faster way to split than this one."]}, "run_times": ["a search for a fragment's poses with the learned potential PET-MAD (81 atoms): 2,310 s on 16 vCPUs (Intel Xeon).", "a search for a step's saddles with the learned potential PET-MAD (81 atoms): 1,405 s on 16 vCPUs (Intel Xeon).", "rev-vdW-DF2 search for a saddle and its ends in our DFT code, with the learned potential PET-MAD choosing the steps (81 atoms): 2,630 s on 16 vCPUs (Intel Xeon).", "rev-vdW-DF2 relaxation of a slab in our DFT code (64 atoms): 78 s on 16 vCPUs (AMD EPYC).", "rev-vdW-DF2 single point on a slab in our DFT code, with a search for lower electronic states, 3 runs (64 to 81 atoms): 123 to 237 s each on 16 vCPUs (AMD EPYC).", "r²SCAN+rVV10 single point on a slab in our DFT code, with a search for lower electronic states, 2 runs (64 to 81 atoms): 859 to 1,399 s each on 16 vCPUs (AMD EPYC, Intel Xeon).", "optB88-vdW single point on a slab in our DFT code, with a search for lower electronic states, 2 runs (64 to 81 atoms): 321 to 463 s each on 16 vCPUs (Intel Xeon).", "RPBE single point on a slab in our DFT code, with a search for lower electronic states, 2 runs (64 to 81 atoms): 187 to 256 s each on 16 vCPUs (Intel Xeon).", "searches for saddles and their ends with a learned potential, and not DFT (81 atoms): 16 s on one shared H100.", "rev-vdW-DF2 force constants of an adsorbate by finite differences in our DFT code, 3 runs (81 atoms): 869 to 2,441 s each on 16 vCPUs (AMD EPYC, Intel Xeon)."]}